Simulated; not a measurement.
{"formula": "MgPd3Sn", "space_group": "C2/c", "property": "Bader charges", "method": {"name": "r²SCAN, with Bader's analysis of the density", "program": "our DFT code", "known_error": "In our tests on over 100 crystals, our DFT code's and VASP's mean charges of an element differed by 0.01 e in the median, and by about 0.3 e at most, in perchlorates, where our DFT code's match a calculation with all the electrons."}, "notes": ["Sites are numbered by element in the order of the structure's list, and are given only where an element's atoms differ by 0.05 e or more.", "A Bader charge is not an oxidation state: in a salt it's usually smaller, and in an alloy it also counts how the atoms share the space.", "Our own script averages the atoms' charges, and gives any maximum of the density on a bond between two like atoms of a non-metal or metalloid to those atoms.", "Electrons between the atoms, as in an electride, count as an atom's unless the density has a maximum there.", "The values leave out spin–orbit coupling."], "structure": {"cell": {"a": 4.61, "b": 15.349, "c": 4.603, "beta": 90.32}, "sites": [["Mg", "4e", 0, 0.1443, 0.25], ["Pd", "4e", 0, 0.5546, 0.25], ["Pd", "4e", 0, 0.7497, 0.25], ["Pd", "4e", 0, 0.945, 0.25], ["Sn", "4e", 0, 0.3559, 0.25]], "relaxed_in": "r²SCAN", "starting_structure": "a calculated one from the Alexandria database"}, "values": {"mean_charges_e": {"Mg": 1.61, "Pd": -0.71, "Sn": 0.53}, "charges_of_unlike_sites_e": {"Pd1": -0.62, "Pd2": -0.87, "Pd3": -0.66}, "mean_basin_volumes_Å3": {"Mg": 5.5, "Pd": 19.5, "Sn": 17.4}}, "ground_state": {"method": "r²SCAN", "program": "our DFT code", "energy_above_hull_meV_per_atom": 33, "magnetic_order": "none"}, "notes_on_the_results": {"notes": ["The remaining notes are on the crystal's structure and ground state.", "The crystal's structure is within 0.1 Å of space group Cmcm."]}, "run_times": {"this_property": ["Our DFT code, r²SCAN single point with Bader charges (10 atoms, 600 k-points): 20 s on 16 vCPUs (AMD EPYC)."]}}